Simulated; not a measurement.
{"formula": "Tl2Ce2PaS6", "space_group": "C2/m", "property": "magnetic ordering temperature, exchange couplings and magnons", "method": {"name": "r²SCAN+rVV10 fit to collinear orders' energies, with a classical Monte Carlo", "program": "The DFT code and UppASD 6.0.2", "known_error": "Our tests had too few crystals with such spins to give its error."}, "notes": ["These values belong to the calculated collinear order, which may well not be the real one, and another order would have others.", "Because of the f moments of Ce and Pa, none of the figures below is given as a value.", "The Curie–Weiss temperature is much rougher than an ordering temperature, and can have the wrong sign where couplings compete.", "With the same couplings, quantum spins S would have mean-field and Curie–Weiss temperatures (S + 1)/S times as large as these classical ones.", "The remaining notes are on the crystal's structure and ground state.", "Few compounds of Pa have been made, so a missing competing phase is likelier than usual.", "r²SCAN leaves the 4f electron of trivalent Ce at the Fermi level, which can make an insulator a metal. A partly filled 4f shell has several states in r²SCAN, and a calculation can end in one that is up to 0.1 eV per atom above the lowest.", "A partly filled 5f shell has several states in r²SCAN, and a calculation can end in one that is up to 0.1 eV per atom above the lowest, with another gap and another ranking of the magnetic orders.", "r²SCAN puts the filled 5f levels of protactinium too high and the empty ones too low, so the real gap may be much wider than r²SCAN's.", "The ground state's two gaps alone don't show whether spin–orbit coupling has inverted the bands.", "With spin–orbit coupling a gap in r²SCAN+rVV10 is usually too narrow, unless the bands are inverted, so it needn't be nearer the real one than the gap without.", "r²SCAN+rVV10 can choose the wrong magnetic order, or give one to a crystal that really has none."], "caution": "Some of these results are doubtful; see the notes after them.", "values": {"curie_temperature_K": null}, "structure": {"cell": {"a": 7.221, "b": 12.455, "c": 7.737, "beta": 108.28}, "sites": [["Tl", "4g", 0, 0.1689, 0], ["Ce", "4h", 0, 0.3343, 0.5], ["Pa", "2c", 0, 0, 0.5], ["S", "4i", 0.2484, 0, 0.2963], ["S", "8j", 0.2262, 0.1615, 0.6997]], "relaxed_in": "r²SCAN+rVV10", "starting_structure": "a calculated one from the Alexandria database"}, "ground_state": {"method": "r²SCAN+rVV10", "program": "dft", "energy_above_hull_meV_per_atom": 71, "magnetic_order": "ferromagnetic", "kind_of_order_is_decided_in_this_method": false}, "notes_on_the_results": {"notes": ["Those differ slightly, which adds to the error of any difference between the runs, and can by itself fail a check.", "The couplings are from the energies of collinear orders, with the relaxed crystal held. 15 runs were made, in cells of up to 22 atoms, of which 2 are left out, for moments that changed their sizes or directions. The k-meshes have 30 to 63 points.", "They are fitted to E = −Σ J e·e over pairs of unit vectors, so a positive J favours parallel spins. There are 8 couplings, out to 7.7 Å, which take in those of longer bonds. Of the couplings, 3 are too small to tell from none, and taken as none. The fit has no separate term for 4 bonds within that reach, the shortest at 7.22 Å, so their couplings are either missing or taken in by others. The fit misses the energies by 0.05 meV per spin, where those energies span 23 meV per spin. The spins are Ce 1.0 and Pa 1.0 μB, by the orders' net moments. Spin–orbit coupling is left out, and the functional describes the f moments of Ce and Pa badly, so what follows may be far from the truth.", "The chief couplings in meV, each with the first atom's number of such neighbours: Ce–Pa +0.5 (1 at 4.16 Å), +0.38 (2 at 4.16 Å); Ce–Ce −15.7 (2 at 4.18 Å), +0.29 (2 at 7.22 Å); Pa–Pa +16.6 (4 at 7.20 Å).", "All of one atom's couplings add up to: Ce −29.6, Pa +68.8 meV.", "Cooled in UppASD, the model ends in a spiral or canted state, 20 meV per spin below this order. That gain is 92.7% of the cooled state's energy. In that state the Ce–Pa pairs at 4.16 Å that are parallel in this order have a mean cosine of +0.02, and the Ce–Ce pairs at 4.18 Å that are parallel in this order have a mean cosine of −1.00.", "In a classical Monte Carlo (UppASD) the cooled state orders at 103 K, against 257 K in mean field. That state isn't the collinear order that was calculated. In one direction its order has next to no stiffness, since its layers or chains are hardly coupled or since couplings cancel, and a lone layer or chain of such spins never quite orders. So the Monte Carlo's figure is only an estimate: the temperature at which the order spreads across the finite sample that was simulated, or across one of its layers. Whether and where the real crystal orders would depend on its anisotropy and on quantum fluctuations, which are left out. The Curie–Weiss temperature is +12 K for these classical spins.", "The remaining notes are on the crystal's structure and ground state.", "The ground state's moments on protactinium are the spins alone, without the orbital moments that spin–orbit coupling brings. The real moments on protactinium, and their order, may be quite different, or they may vanish.", "The magnetic order is undecided, since the lowest states are too close to rank with confidence."]}, "run_times": {"this_property": ["r²SCAN+rVV10 single point, 12 runs (spin-polarised): from 69 s to 12 min (both of those: 22 atoms, 30 k-points) on 16 vCPUs (Intel Xeon), summing to 47 min.", "r²SCAN+rVV10 single point, 3 runs (22 atoms, 32 k-points, spin-polarised): 28 to 45 s each on 16 vCPUs (Intel Xeon), summing to 1.9 min.", "UppASD, classical Heisenberg Monte Carlo temperature scan with the model's ground state (3 spins and 12 couplings per cell, supercells of some thousands of spins): 44 s on 16 vCPUs (AMD EPYC).", "Together these used 13 vCPU-hours."]}}